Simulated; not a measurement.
{"formula": "Ag3UCl2F6", "space_group": "C2/m", "property": "orbital make-up of the electronic states", "method": {"name": "r²SCAN+U (U = 1 eV on uranium), with Löwdin's projections of the states", "program": "dft", "known_error": "We haven't tested it with a U on an f shell, and without a U another choice of orbitals often changes a share by 10 to 60% of itself, and typically moves a centre by 0.1 eV, or by 0.3 for an early metal's d and 0.7 for a metal's p."}, "notes": ["The DFT code projects the states on free atoms' orbitals, made orthogonal by Löwdin's method, and our own script averages over energy, so counts and shares are approximate.", "A shell's centre is the mean energy of the middle 80% of its filled states, over all its element's atoms, and its marks are the means around their 10% and 90% points. Its count includes its share of the bonds, so a formally empty shell has one too.", "What a shell has below the lowest energy that is counted, as in the 2s bands of N, O and F, is left out, so its count can be short.", "Energies are from the valence-band top, and states are counted down to −12 eV. A shell may have gaps between its marks, so its centre is a mean and needn't be a level. Weight in a distant band can pull a mark far out, and the centre too.", "The U lowers the filled states of the shell that it acts on and raises the empty ones, so these figures depend on its size.", "In reality the 5f states of U are much changed by spin–orbit coupling and by correlation, which are left out, so their figures are only a rough guide.", "The shares of the highest filled and the lowest empty state are means over any states that are degenerate with them. Those within 0.3 eV can differ, since a flatter band nearby can outweigh that state.", "The rest of the states lies in shells that aren't named, such as most elements' outer s, or in no orbital, as between the atoms. Most metals' empty p shells aren't projected on, so their neighbours' counts and shares take in part of that weight.", "The d shell of U is wide enough to take in part of the neighbours' states, so its weight in the filled states can be too high.", "The remaining notes are on the crystal's structure and ground state.", "The ground state's moments on uranium are the spins alone, without the orbital moments that spin–orbit coupling brings. The real moments on uranium, and their order, may be quite different, or they may vanish.", "In our tests on UO₂, CeO₂ and CeF₃, the gap in r²SCAN+U was about 1 to 3 eV too narrow (against the measured gaps in Chen and Kaltsoyannis, J. Phys. Chem. C 126, 11426, 2022; Lukens et al., Chemical Science, 2023; and Itoh et al., Journal of Luminescence, 2009).", "With spin–orbit coupling a gap in r²SCAN+U is usually too narrow, so it needn't be nearer the real one than the gap without.", "r²SCAN+U can choose the wrong magnetic order, or give one to a crystal that really has none."], "caution": "The crystal's structure or ground state is in some doubt; see the notes after the results.", "structure": {"cell": {"a": 13.746, "b": 7.246, "c": 4.757, "beta": 93.03}, "sites": [["Ag", "2a", 0, 0, 0], ["Ag", "4f", 0.25, 0.25, 0.5], ["U", "2d", 0, 0.5, 0.5], ["Cl", "4i", 0.1751, 0, 0.2152], ["F", "4i", 0.3769, 0, 0.7358], ["F", "8j", 0.0639, 0.2916, 0.7489]], "relaxed_in": "r²SCAN+U (U = 1 eV on uranium)", "starting_structure": "a calculated one from the Alexandria database"}, "values": {"filled_shells": {"Ag 4d": {"electrons_per_atom": 9.9, "centre_eV": -1.71, "lower_mark_eV": -3.4, "upper_mark_eV": -0.7}, "U 6d": {"electrons_per_atom": 1.3, "centre_eV": -5.65, "lower_mark_eV": -6.1, "upper_mark_eV": -5.0}, "U 5f": {"electrons_per_atom": 2.4, "centre_eV": -3.07, "lower_mark_eV": -5.2, "upper_mark_eV": -1.1}, "Cl 3p": {"electrons_per_atom": 5.6, "centre_eV": -2.82, "lower_mark_eV": -4.5, "upper_mark_eV": -0.6}, "F 2p": {"electrons_per_atom": 5.4, "centre_eV": -4.74, "lower_mark_eV": -5.9, "upper_mark_eV": -3.7}}, "shares_within_0.3_eV_of_the_valence_band_top_percent": {"Ag 4d": 59, "Cl 3p": 26, "F 2p": 3, "U 5f": 1, "the rest": 11}, "shares_within_0.3_eV_of_the_conduction_band_bottom_percent": {"U 5f": 88, "F 2p": 10, "the rest": 2}, "shares_of_the_highest_filled_state_percent": {"Ag 4d": 57, "Cl 3p": 25, "F 2p": 4, "U 6d": 1, "the rest": 14}, "shares_of_the_lowest_empty_state_percent": {"U 5f": 92, "F 2p": 7, "the rest": 1}, "other_spins_edge_below_the_valence_band_top_eV": 0.0, "other_spins_edge_above_the_conduction_band_bottom_eV": 0.06, "top_and_bottom_have_opposite_spins": false}, "ground_state": {"method": "r²SCAN+U", "program": "dft", "energy_above_hull_meV_per_atom": 38, "magnetic_order": "ferromagnetic", "kind_of_order_is_decided_in_this_method": false}, "notes_on_the_results": {"notes": ["The remaining notes are on the crystal's structure and ground state.", "The magnetic order is undecided, since the lowest states are too close to rank with confidence.", "The electrons with a U may settle in several states, and this is the lowest that a search found in this cell."]}, "run_times": {"this_property": ["r²SCAN+U single point with density of states (12 atoms, 96 k-points, 972-point k-mesh for the density of states, spin-polarised): 89 s on 16 vCPUs (Intel Xeon)."]}}